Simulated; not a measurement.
{"formula": "CaC2S2O6F6", "space_group": "R-3", "property": "refractive index and optical absorption", "method": {"name": "r²SCAN+rVV10 by independent particles, moved to HSE06's gap, without excitons, local fields, phonons or spin–orbit coupling", "program": "dft", "known_error": "In our tests on 54 crystals with direct gaps over 1.2 eV, it missed the refractive index measured below the gap by 3% on average, while Abbe numbers were about a quarter too high, and absorption near the edge was often only half the measured."}, "notes": ["Local fields would lower the index and the absorption most for light polarised perpendicular to its layers. In our tests on four layered semiconductors, that index less the one within the layers was 0.2 to 0.6 too high, so a large birefringence may be half the real one, and a small one many times too small or of the wrong sign.", "The onsets share the error of HSE06's gap. In our tests on 19 crystals other than halides to which it gave over 6 eV, HSE06 missed the measured gap, mostly an edge of absorption, by 0.65 eV on average, and was usually too narrow.", "The remaining notes are on the crystal's structure and ground state.", "The gap in r²SCAN+rVV10 is typically 20 to 30% too narrow, by our tests."], "structure": {"cell": {"a": 5.236, "c": 31.18}, "sites": [["Ca", "3a", 0, 0, 0], ["C", "6c", 0, 0, 0.2182], ["S", "6c", 0, 0, 0.2773], ["O", "18f", 0.0536, 0.4098, 0.3778], ["F", "18f", 0.0325, 0.254, 0.204]], "relaxed_in": "r²SCAN+rVV10", "starting_structure": "a calculated one from the Materials Cloud three-dimensional crystals database, as copied in the data set Massive Atomic Diversity"}, "values": {"refractive_index_at_long_wavelengths": 1.47, "electronic_permittivity": 2.16, "refractive_index_at_589_nm": 1.48, "refractive_index_at_589_nm_by_polarisation": {"across c": 1.49, "along c": 1.45}, "birefringence_at_long_wavelengths": 0.041, "birefringence_at_589_nm": 0.041, "abbe_number": 82, "onset_of_direct_absorption_at_1_per_μm_eV": 9.16, "onset_above_band_gap_eV": 0.6, "onset_of_direct_absorption_at_10_per_μm_eV": 9.33, "direct_absorption_at_589_nm_per_μm": 0, "efficiency_of_an_ideal_solar_cell_0.5_μm_thick_by_direct_absorption_percent": 0.0}, "ground_state": {"method": "r²SCAN+rVV10", "program": "dft", "energy_above_hull_meV_per_atom": 152, "magnetic_order": "none"}, "notes_on_the_results": {"notes": ["Every transition is moved up by 1.23 eV, which makes the least direct gap 8.72 eV, as in HSE06. The band gap in HSE06 is 8.56 eV, and without phonons nothing is absorbed between the two.", "The transition across r²SCAN+rVV10's least direct gap, at Γ, is weak: its Kane energy 2|p|²/m is 0.07 eV, as a mean over polarisations (0.00 across c and 0.21 along c). The first transition at that point whose mean Kane energy is 1 eV or more lies 0.85 eV higher.", "Direct absorption that is under 1 per μm, but can still matter in a thick piece, begins at the least direct gap of 8.72 eV.", "Some polarisation reaches 1 per μm at 9.03 eV, and at 9.19 eV all of them do, a spread of 0.16 eV. By axis, it is first reached at 9.19 eV across c and 9.03 eV along c.", "Up to 16 eV, the mean ε₂, smoothed, has peaks of 3.4 at 11.1 eV, 1.6 at 12.8 eV and 2.0 at 14.9 eV."]}, "run_times": {"this_property": ["HSE06 single point with band energies (17 atoms, 25 k-points, bands at 1 k-point): 9 s on 16 vCPUs (AMD EPYC).", "r²SCAN+rVV10 single point with independent-particle optics, 2 runs (17 atoms, 81 k-points): 23 s (1 k-point for the optics, 45 empty bands) and 3.3 min (65 empty bands) on 4 vCPUs (AMD EPYC).", "Together these used 17 vCPU-minutes."]}}